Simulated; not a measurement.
{"property": "how strain changes a hop's barrier", "host": "zinc-blende BAs", "formula": "BAs", "defect": "an interstitial H", "symbol": "H_i", "method": "Plane-wave PAW DFT, in a supercell of 256 sites with one k-point away from Γ, Gaussian smearing of 0.01 eV and no symmetry, at 0 K and without vibrations, dispersion or spin–orbit coupling. The starts are the lowest form and the highest saddle of the lowest path for long-range travel that a search with elastic bands had found in r²SCAN, without strain and with an older build. r²SCAN relaxed the atoms to 0.005 eV/Å without strain, and to 0.01 at each strain of the series. The saddle, to twice those forces, came from a minimum-mode search that tested its curvature and order once but not its ends, and was mostly followed by relaxations across that mode and our own Newton steps along it. HSE06 and PBEsol each moved the atoms again, without strain. Each method has its own lattice and elastic constants, and its cutoff's middle is 570 eV in r²SCAN, 510 eV in HSE06 and 510 eV in PBEsol. Each relaxed cell was searched for lower electronic states. A strained one starts from the unstrained structure and magnetic order, so another form may come lower under strain. Dipoles come from the stress less the perfect supercell's, averaged over the defect's own symmetry. Charged formation energies have Kumagai and Oba's correction, with r²SCAN's static permittivity and its slope in the strain. Their dipoles take the band edge's own slope, in place of the program's estimated offset. A barrier is a plain difference of energies.", "known_error": "This kind missed its check against measurements. The main methods missed five measured migration volumes, all small, by 93% of their mean size on average. Only one was in a host with a gap, germanium, where r²SCAN has the right sign but over twice the size. No saddle's anisotropy was checked. A migration volume can depend on the supercell's size, mostly in oxides and Ge. In r²SCAN a larger supercell changed 13 of 77 migration volumes by over 10% and 0.5 Å³, with a median of 19% among those. Ten of them were among the 32 in oxides, and two among the five in Ge.", "definitions": "Strain and stress are positive in tension. The conventional cell's a lies along x and its b in the plane of x and y, and tensors are listed as xx, yy, zz, yz, xz and xy. The elastic dipole is minus the formation energy's slope in the strain, with the atoms' chemical potentials fixed. The relaxation volume is that energy's slope in the pressure, where 1 Å³ is 6.24 meV/GPa. It's the crystal's change of volume at a fixed number of sites. An atom's listed neighbours are only its nearest, and may leave out bonds that are over about a tenth longer. A charged defect's values depend on where its electrons go, and have the Fermi level tied to the valence band's top unless they name the conduction band. Where a strain splits either edge, dipoles and slopes take its mean. The barrier is the saddle's energy over the lowest form's, which needn't lie beside it, and leaves out the defect's formation. The migration dipole is the saddle's less the mean over the lowest form's orientations, and a positive migration volume means that pressure raises the barrier. Under biaxial strain the crystal is a film on the named plane with a free face, and under uniaxial stress a bar along the named direction with free sides, both by linear elasticity. Slopes are for the printed orientation under each equivalent plane or direction. The series takes at each sign the one that lowers the energy most, as if the defect could turn, and does so for the form and the saddle separately, so it gives the easiest copy of this hop, which needn't be enough for long-range travel. The barrier's slopes hold only while a strain splits the lowest form's orientations by less than kT.", "notes": ["This charge needn't be the stable one at a given Fermi level."], "host_crystal": {"space_group": "F-43m", "a_b_c_Å": {"r²SCAN": [4.784, 4.784, 4.784], "HSE06": [4.771, 4.771, 4.771], "PBEsol": [4.767, 4.767, 4.767]}, "volume_per_atom_Å3": {"r²SCAN": 13.69, "HSE06": 13.58, "PBEsol": 13.54}, "bulk_modulus_GPa": {"r²SCAN": 141, "HSE06": 146, "PBEsol": 140}, "elastic_constants_in_r²SCAN_GPa": {"C11": 289, "C12": 66, "C44": 157}, "band_gap_eV": {"r²SCAN": 1.38, "HSE06": 1.82, "PBEsol": 1.08}, "gap_under_pressure_meV_per_GPa": {"r²SCAN": -7.1, "HSE06": -6.6, "PBEsol": -7.0}}, "lowest_form": {"charge": -1, "net_spin_μB": 0, "structure_in_r²SCAN": {"point_group_within_0.04_Å": "3m", "in_words": "One H lies between the sites, with 1 B at 1.20 Å. One B has 1 H at 1.20 Å and 3 As at 2.02 Å, and lies 0.70 Å from a site of B, which in the perfect crystal has 4 neighbours at a mean 2.07 Å.", "nearest_atoms_Å": ["B 0.35 -0.35 -0.35", "H -0.35 0.35 0.35", "As -0.50 0.50 -1.98", "As -0.50 -1.98 0.50", "As 1.98 0.50 0.50"]}, "Bader_charges_and_volumes_in_r²SCAN": "H -0.62 e and 4.5 Å³; B +0.75 e and 6.6 Å³; the perfect host's As -0.22 e and 18.7 Å³; the perfect host's B +0.22 e and 8.7 Å³", "elastic_dipole_eV": {"r²SCAN": [5.8, 5.8, 5.8, 2.3, -2.3, -2.3], "HSE06": [5.8, 5.8, 5.8, 2.4, -2.4, -2.4], "PBEsol": [4.9, 4.9, 4.9, 1.7, -1.7, -1.7]}, "relaxation_volume_Å3": {"r²SCAN": 6.6, "HSE06": 6.4, "PBEsol": 5.6}, "relaxation_volume_with_the_Fermi_level_at_the_conduction_band_Å3": {"r²SCAN": 7.7, "HSE06": 7.5, "PBEsol": 6.7}}, "saddle": {"charge": -1, "net_spin_μB": 0, "structure_in_r²SCAN": {"point_group_within_0.04_Å": "m", "in_words": "One H lies between the sites, with 1 B at 1.18 Å. The host's other largest moves are B by 0.33 Å and As by 0.33 Å.", "nearest_atoms_Å": ["H 0.00 0.00 0.00", "B 0.83 0.14 0.83", "As -0.54 1.94 -0.54"]}, "Bader_charges_and_volumes_in_r²SCAN": "H -0.63 e and 5.3 Å³", "elastic_dipole_eV": {"r²SCAN": [3.2, 12.0, 3.2, -9.2, -0.6, -9.2], "HSE06": [3.3, 12.3, 3.3, -9.4, -0.7, -9.4], "PBEsol": [2.7, 11.1, 2.7, -8.9, -0.9, -8.9]}, "relaxation_volume_Å3": {"r²SCAN": 7.0, "HSE06": 6.9, "PBEsol": 6.3}, "relaxation_volume_with_the_Fermi_level_at_the_conduction_band_Å3": {"r²SCAN": 8.2, "HSE06": 8.0, "PBEsol": 7.4}}, "hop": {"largest_moves_between_its_ends": "H by (0.6, 1.6, 0.6) Å and B by (0.6, 0.2, 0.6) Å", "barrier_eV": {"r²SCAN": 0.99, "HSE06": 1.08, "PBEsol": 0.92}, "migration_dipole_eV": {"r²SCAN": [-2.5, 6.3, -2.5, -9.2, -0.6, -9.2], "HSE06": [-2.5, 6.5, -2.5, -9.4, -0.7, -9.4], "PBEsol": [-2.2, 6.2, -2.2, -8.9, -0.9, -8.9]}, "migration_volume_Å3": {"r²SCAN": 0.5, "HSE06": 0.5, "PBEsol": 0.7}, "slopes_of_the_barrier": {"meV_per_%_of_biaxial_strain": {"(0 0 1), (1 0 0)": {"r²SCAN": -49, "HSE06": -52, "PBEsol": -51}, "(0 1 0)": {"r²SCAN": 79, "HSE06": 81, "PBEsol": 76}}, "meV_per_%_of_strain_under_uniaxial_stress": {"[1 1 0], [0 1 1]": {"r²SCAN": 70, "HSE06": 71, "PBEsol": 66}, "[1 -1 0], [0 1 -1]": {"r²SCAN": -118, "HSE06": -121, "PBEsol": -116}, "[1 0 -1]": {"r²SCAN": 32, "HSE06": 33, "PBEsol": 28}, "[1 0 1]": {"r²SCAN": 45, "HSE06": 47, "PBEsol": 46}}}, "classical_rates_with_an_assumed_prefactor_of_1e13_per_s": {"at_400_°C": {"log10_of_hops_per_s": {"r²SCAN": 5.6, "HSE06": 4.9, "PBEsol": 6.1}, "factor_at_1_GPa_of_pressure": {"r²SCAN": 0.95, "HSE06": 0.94, "PBEsol": 0.93}, "range_of_the_methods_in_decades": 1.2}}}, "agreement_of_the_methods": "Each of the defect's volumes and slopes has 3 methods. Of the 11 that aren't close to zero, they agree on every sign, and their range is a median 9% of the largest size.", "series_in_r²SCAN": {"hydrostatic_pressure": {"volume_change_%": [-1.5, 0.0, 1.5], "pressure_GPa": [2.18, 0.0, -2.04], "lowest_form": {"mean_distance_from_H_to_its_1_nearest_B_Å": [1.2, 1.198, 1.197]}, "saddle": {"mean_distance_from_H_to_its_1_nearest_B_Å": [1.18, 1.181, 1.182]}, "barrier_eV": [0.997, 0.991, 0.985]}, "biaxial_strain_on_(0 0 1)_unless_another_is_named": {"strain_%": [-2.0, -1.0, 0.0, 1.0, 2.0], "stress_GPa": [-7.02, -3.38, 0.0, 3.12, 6.01], "volume_change_per_unit_strain": 1.54, "lowest_form": {"mean_distance_from_H_to_its_1_nearest_B_Å": [1.201, 1.2, 1.198, 1.197, 1.196]}, "saddle": {"plane": ["(0 1 0)", "(0 1 0)", null, "(0 0 1)", "(0 0 1)"], "mean_distance_from_H_to_its_1_nearest_B_Å": [1.182, 1.182, 1.181, 1.185, 1.189]}, "barrier_eV": [0.823, 0.909, 0.991, 0.927, 0.838]}, "uniaxial_stress_along_[1 1 0]_unless_another_is_named": {"strain_%": [-1.0, 0.0, 1.0], "stress_GPa": [-3.29, 0.0, 3.1], "volume_change_per_unit_strain": 0.76, "lowest_form": {"direction": ["[1 1 0]", null, "[1 -1 0]"], "mean_distance_from_H_to_its_1_nearest_B_Å": [1.197, 1.198, 1.196]}, "saddle": {"direction": ["[1 1 0]", null, "[1 -1 0]"], "mean_distance_from_H_to_its_1_nearest_B_Å": [1.182, 1.181, 1.186]}, "barrier_eV": [0.944, 0.991, 0.881]}}, "run_times": ["r²SCAN relaxation and search for lower states of the perfect supercell, in the DFT code (256 atoms): 246 s on 32 vCPUs (AMD EPYC).", "r²SCAN relaxation and search for lower states, in the DFT code (257 atoms): 277 s on 32 vCPUs (AMD EPYC).", "r²SCAN relaxations and searches for lower states under strain of the perfect supercell, in the DFT code, 5 runs (256 atoms): 313 to 777 s each on 32 vCPUs (AMD EPYC).", "r²SCAN relaxations and searches for lower states under strain, in the DFT code (257 atoms): 1,792 s on 32 vCPUs (AMD EPYC).", "r²SCAN saddle search and search for lower states, in the DFT code (257 atoms): 1,342 s on 32 vCPUs (AMD EPYC).", "r²SCAN saddle searches and searches for lower states under strain, in the DFT code (257 atoms): 2,163 s on 32 vCPUs (AMD EPYC).", "HSE06 relaxation and search for lower states of the perfect supercell, in the DFT code (256 atoms): 62 s on one H200.", "HSE06 relaxation and search for lower states, in the DFT code (257 atoms): 68 s on one H200.", "HSE06 saddle search and search for lower states, in the DFT code (257 atoms): 70 s on one H200.", "PBEsol relaxation and search for lower states of the perfect supercell, in the DFT code (256 atoms): 235 s on 16 vCPUs (AMD EPYC).", "PBEsol relaxation and search for lower states, in the DFT code (257 atoms): 338 s on 16 vCPUs (AMD EPYC).", "PBEsol saddle search and search for lower states, in the DFT code (257 atoms): 468 s on 16 vCPUs (AMD EPYC)."]}